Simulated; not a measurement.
{"formula": "Ca4Ag5Zn2", "space_group": "P2/m", "property": "orbital make-up of the electronic states", "method": {"name": "r²SCAN, with Löwdin's projections of the states", "program": "our DFT code", "known_error": "In our tests on 61 crystals, our DFT code and VASP agreed within 0.05 eV on a centre and 1 point on a share nine times in ten, but another choice of orbitals often changes a share by 10 to 60% of itself, and typically moves a centre by 0.1 eV, or by 0.3 for an early metal's d and 0.7 for a metal's p."}, "notes": ["Our DFT code projects the states on free atoms' orbitals, made orthogonal by Löwdin's method, and our own script averages over energy, so counts and shares are approximate.", "A shell's centre is the mean energy of the middle 80% of its filled states, over all its element's atoms, and its marks are the means around their 10% and 90% points. Its count includes its share of the bonds, so a formally empty shell has one too.", "In our tests against measurement (in arXiv:1505.05245 and arXiv:2007.11150), r²SCAN put the d states of Zn and Cd 1.6 to 3.2 eV too high.", "Energies are from the Fermi level, and states are counted down to −12 eV, or −17 for Zn 3d. A shell may have gaps between its marks, so its centre is a mean and needn't be a level. Weight in a distant band can pull a mark far out, and the centre too.", "Densities of states are of both spins, and are converged to about 5%, except beside narrow peaks and in dips. Those at the Fermi level are averaged over about 0.1 eV, so beside a steep edge they take in its tail.", "The empty d shell of Ca is projected on for the shares, and not for the counts.", "The d shell of Ca is wide enough to take in part of the neighbours' states, so its weight at the Fermi level can be too high."], "caution": "Some of these results are doubtful; see the notes after them.", "values": {"filled_shells": {"Ag 4d": {"electrons_per_atom": 9.9, "centre_eV": -5.1, "lower_mark_eV": -5.8, "upper_mark_eV": -4.4}, "Zn 3d": {"electrons_per_atom": 10.0, "centre_eV": -7.57, "lower_mark_eV": -7.9, "upper_mark_eV": -7.2}}, "states_at_the_fermi_level_per_eV_per_atom": 0.46, "mean_states_per_eV_per_atom_in_ranges_from_the_fermi_level": {"−1.5 to 0 eV": 0.34, "−0.3 to 0 eV": 0.45, "0 to 0.3 eV": 0.45, "0 to 1.5 eV": 0.6}, "shares_at_the_fermi_level_percent": {"Ca 3d": 34, "Ag 4d": 3, "the rest": 63}, "states_at_the_fermi_level_per_eV_per_atom_of_its_element": {"Ca 3d": 0.43, "Ag 4d": 0.027, "Zn 3d": 0.006}}, "structure": {"cell": {"a": 7.22, "b": 4.272, "c": 8.392, "beta": 90.78}, "sites": [["Ca", "2m", 0.2451, 0, 0.6132], ["Ca", "2m", 0.2734, 0, 0.1288], ["Ag", "1b", 0, 0.5, 0], ["Ag", "2n", 0.0596, 0.5, 0.3385], ["Ag", "2n", 0.3641, 0.5, 0.8728], ["Zn", "2n", 0.418, 0.5, 0.3708]], "relaxed_in": "r²SCAN", "starting_structure": "a calculated one from the Alexandria database"}, "ground_state": {"method": "r²SCAN", "program": "our DFT code", "energy_above_hull_meV_per_atom": 51, "magnetic_order": "none"}, "notes_on_the_results": {"notes": ["Within 1.5 eV of the Fermi level the density of states, per eV and atom and averaged over about 0.1 eV, is highest (0.71) at the upper end of that range. Within 1.5 eV of the Fermi level it is lowest (0.27) at −0.60 eV.", "The rest of the states lies in shells that aren't named, such as most elements' outer s, or in no orbital, as between the atoms. At the Fermi level it is so large that the named shells are a poor description. Most metals' empty p shells aren't projected on, so their neighbours' counts and shares take in part of that weight."]}, "run_times": {"this_property": ["Our DFT code, r²SCAN single point with density of states, 2 runs (11 atoms, 200 k-points, 1,080-point k-mesh for the density of states): 30 to 57 s each on 16 vCPUs.", "Of these, the runs added for the analysis of the shells (methods run: r²SCAN) used 15 vCPU-minutes.", "Of these, the runs added for the analysis of the Fermi level (methods run: r²SCAN) used 8.0 vCPU-minutes.", "A calculation may also rest on runs that weren't added for it."]}}